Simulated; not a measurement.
{"formula": "Ba5Zn4Al", "space_group": "P4/mmm", "property": "plasma frequency and Fermi velocity", "method": {"name": "r²SCAN", "program": "The DFT code and BoltzTraP2 26.3.1", "known_error": "In our tests on 28 metals, its plasma frequencies missed the measured ones by 13% in the median and were mostly too high, most of all in the magnets Fe and FeSn, at 1.7 and 2.6 times the measured."}, "notes": ["BoltzTraP2 interpolated the bands from 180 irreducible k-points. The sums over the Fermi surface are at 300 K, without spin–orbit coupling. The plasma frequency is Drude's, unscreened. All electrons are taken to have one mean free path λ, which isn't calculated. Correlations that make electrons heavier are left out."], "structure": {"cell": {"a": 4.087, "c": 20.512}, "sites": [["Ba", "1a", 0, 0, 0], ["Ba", "2g", 0, 0, 0.1988], ["Ba", "2g", 0, 0, 0.3977], ["Zn", "2h", 0.5, 0.5, 0.0975], ["Zn", "2h", 0.5, 0.5, 0.2979], ["Al", "1d", 0.5, 0.5, 0.5]], "relaxed_in": "r²SCAN", "starting_structure": "a calculated one from the Alexandria database"}, "values": {"plasma_frequency_eV": 4.0, "rms_fermi_velocity_1e5_m_per_s": 5.66, "resistivity_times_mean_free_path_1e-16_ohm_m2": 18.0, "lowest_plasma_frequency_eV": 3.52, "highest_plasma_frequency_eV": 4.22, "resistivity_times_mean_free_path_along_best_axis_1e-16_ohm_m2": 15.6, "resistivity_times_mean_free_path_along_worst_axis_1e-16_ohm_m2": 26.1}, "ground_state": {"method": "r²SCAN", "program": "dft", "energy_above_hull_meV_per_atom": 65, "magnetic_order": "none"}, "notes_on_the_results": {"notes": ["The plasma frequency is 4.22 eV in the ab plane and 3.52 along c, with a root mean square of 4.00. On their own k-mesh, these sums have 0.66 states per eV and atom at the Fermi level.", "The resistivity times λ is 15.6 × 10⁻¹⁶ Ω m² in the ab plane and 26.1 along c, with a harmonic mean of 18.0."]}, "run_times": {"this_property": ["r²SCAN single point with band energies (10 atoms, 128 k-points, bands at 40 k-points): 28 s on 4 vCPUs (AMD EPYC).", "r²SCAN single point with band energies, 4 runs (10 atoms, 128 k-points): from 12 s (bands at 84 k-points) to 20 s (bands at 320 k-points) on 16 vCPUs (AMD EPYC), summing to 63 s.", "BoltzTraP2, band interpolation and Boltzmann transport, 3 runs (10 atoms): from 4 s (12 bands, 180 irreducible k-points) to 5 s (11 bands, 84 irreducible k-points) on 4 vCPUs (Intel Xeon), summing to 14 s.", "Together these used 20 vCPU-minutes."]}}